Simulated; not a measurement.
{"formula": "InAl4Sb5", "space_group": "Imm2", "property": "point defect", "of": {"defect": "Mg on In's site"}, "method": {"name": "r²SCAN+rVV10 supercell at one k-point, searched from several starting structures in PBEsol, corrected for its size, and set against HSE06's band edges", "program": "VASP 6.6.1, with our DFT code for the band edges and the permittivity, and pydefect 0.10.1 for the correction", "known_error": "Twenty-four acceptors' levels were 0.26 eV from measured ones on average, and mostly too deep; formation energies were 0.5 eV off for Schottky and Frenkel pairs, nearly all in halides, and a like calculation of neutral oxygen vacancies was 0.8 eV off."}, "notes": ["Charges from +1 to −1 were calculated, in a supercell of 50 atoms whose images lie 10.8 Å apart. There, at one mean-value k-point, away from Γ, VASP relaxed six defect structures with PBEsol, and then, with r²SCAN+rVV10, the best at each charge that the defect held. A relaxation stops, often at its first step in the second functional, once it is predicted to gain under 4 meV more in the first or 8 meV in the second, and that gain is counted. One that runs out of steps may have up to 50 meV left. The size correction (after Kumagai and Oba) uses a static permittivity of 12.3.", "Only the nearest neighbours are listed, so longer bonds may be left out.", "The remaining notes are on the crystal's structure and ground state.", "The gap in r²SCAN+rVV10 is typically 20 to 30% too narrow, by our tests.", "With spin–orbit coupling a gap in r²SCAN+rVV10 is usually too narrow, so it needn't be nearer the real one than the gap without."], "structure": {"cell": {"a": 4.401, "b": 22.021, "c": 6.23}, "sites": [["In", "2a", 0, 0, 0], ["Al", "4d", 0, 0.2021, 0.0005], ["Al", "4d", 0, 0.3975, 0.9989], ["Sb", "2b", 0, 0.5, 0.2244], ["Sb", "4d", 0, 0.1053, 0.2564], ["Sb", "4d", 0, 0.3, 0.2548]], "relaxed_in": "r²SCAN+rVV10", "starting_structure": "a calculated one, made by putting other elements into a structure from the Materials Project or the Crystallography Open Database and relaxing it with the learned potential PET-OMat"}, "values": {"host_band_gap_eV": 1.6, "stable_charges": [0, -1], "transition_levels": [{"charges": "0/-1", "above_valence_band_eV": 0.03, "below_conduction_band_eV": 1.57, "kind": "shallow acceptor"}], "formation_energy_with_fermi_level_at_valence_band_top_eV": {"0": 0.8, "-1": 0.83}, "formation_energy_with_fermi_level_in_mid_gap_eV": 0.03, "growth_for_these_energies": {"favours_the_defect": "most", "chemical_potentials_from_elements_at_0_K_eV": {"Mg": -0.82, "In": -0.41}, "in_equilibrium_with": ["elemental Sb", "solid AlSb from the Materials Project", "solid Mg₃Sb₂ from the Materials Project"]}}, "ground_state": {"method": "r²SCAN+rVV10", "program": "our DFT code", "energy_above_hull_meV_per_atom": 3, "magnetic_order": "none"}, "notes_on_the_results": {"notes": ["Aligned by the mean electrostatic potential, HSE06's valence-band top lies 0.18 eV below r²SCAN+rVV10's, and its conduction-band bottom 0.15 eV above r²SCAN+rVV10's, whose gap is 1.27 eV with the supercell's settings. These values leave out spin–orbit coupling, which narrows the ground state's gap by 0.18 eV. Unless it is said below, a deep level stays put while those edges move, so its depth changes by that edge's shift.", "The level (0/−1) is shallow: no deeper state of its hole was found by a search that began in PBEsol, and a hydrogen-like model with a calculated band mass of 0.37 free-electron masses binds it by roughly 0.033 eV.", "At a charge of −1, it has 4 Sb at 2.76 Å, where In had 4 Sb at 2.80 Å.", "These energies put the crystal 3 meV per atom above its competing phases of other formulas, which is within the functional's error, so it is taken as level with them, which narrows the chemical potentials' range or fixes them.", "With the Fermi level less than 0.77 eV below the conduction-band bottom its energy is below zero, so it would form until it had pushed the Fermi level back."]}, "run_times": {"this_property": ["Our DFT code, r²SCAN single point, 2 runs (10 atoms): 10 s (25 k-points) and 25 s (120 k-points) on 4 vCPUs (Intel Xeon).", "Our DFT code, r²SCAN single point with band energies, 5 runs (10 atoms): from 6 s (25 k-points, bands at 7 k-points) to 62 s (25 k-points, bands at 63 k-points) on 4 vCPUs, summing to 1.8 min.", "Our DFT code, HSE06 single point with band energies (10 atoms, 64 k-points, bands at 3 k-points): 3.0 min on 16 vCPUs (AMD EPYC).", "Our DFT code, r²SCAN DFPT Γ-point phonons, permittivity and Born charges with their ground state (10 atoms, 80 k-points, 280-point k-mesh for the density and further k-points of its own for the field's response): 2.2 min on 16 vCPUs (AMD EPYC).", "pydefect, finite-size charge corrections, 5 runs: 2 to 3 s each on 4 vCPUs (AMD EPYC), summing to 11 s.", "Its runs, timed or not, include those on the perfect crystal, and any on an element, but not those behind its hull of competing phases."]}}